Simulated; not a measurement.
{"property": "adsorption energy", "adsorbate": "AlEt3", "adsorbate_name": "triethylaluminium", "adsorbate_formula": "C6H15Al", "surface": "bare monoclinic HfO₂(001)", "series": ["Adsorption of compounds of Al on bare monoclinic HfO₂(001), changing the ligands", "Adsorption of AlEt3 on monoclinic HfO₂(001), changing how the surface is ended"], "definition": "The energy of the slab with one adsorbate, less those of the relaxed clean slab and the free adsorbate, so that a negative one means binding. It has no zero-point, thermal or spin–orbit term.", "method": "Plane-wave PAW DFT, with a dipole correction and Gaussian smearing of 0.01 eV, extrapolated to none. r²SCAN+rVV10 relaxed the slabs at a cutoff of 570 eV with the Γ point. rev-vdW-DF2, RPBE-D3, HSE06-D3 and ωB97M-V are self-consistent single points on those structures, at 510 eV (570 for ωB97M-V). D3 is the dftd3 library's, with zero damping for RPBE and Becke–Johnson damping for HSE06. The free adsorbate is in a box, at Γ, relaxed from a conformer that the learned potential OrbMol chose. The DFT code's cutoffs are the middle of a smooth edge, and its single points have its search for lower electronic states. The slab's runs have no spin, and that with the adsorbate was tested for a magnetic state.", "slab": "The slab was cut from the bulk crystal, with 4 trilayers, of which the lowest is held. Its back is bare and relaxed. Its cell has 64 O and 32 Hf, and one adsorbate on one side, which is 0.95 per nm².", "search": "The learned potential PET-MAD with D3 and another learned potential proposed poses from 240 starts and 48 further moves. DFT took a few steps in 13 trials, and went on to relax 6. The search was for the whole molecule, and didn't look for its reactions, whose products may lie much lower. Starts were put in contact, so a barrier may lie between the gas and a structure here.", "known_errors": "Against 25 measured energies of small molecules on bare MgO, TiO₂ and ZnO, r²SCAN+rVV10 passed our check. It missed them by 0.12 eV on average (20% of their mean), always binding too strongly, and changes between like cases by 0.08 eV (23%). The other methods' errors in the energies were 9% in rev-vdW-DF2, 17% in RPBE-D3, 24% in HSE06-D3 and 19% in ωB97M-V. None of those adsorbates had Al, so this case counts as unchecked. In 76 adsorptions of molecules on silicon and, less often, its oxide and nitride, mostly weak ones, the mean differences from our values corrected to CCSD(T) were 8% (0.05 eV) for r²SCAN+rVV10, 10% for rev-vdW-DF2, 12% for ωB97M-V, 15% for RPBE-D3 and 17% for HSE06-D3. In 70 random cases, two searches that were at least as thorough as this one differed by over 0.05 eV in five (by up to 1.2 eV, or about 50%), and in a sixth only one of them found a minimum with the molecule whole. So a lower structure is missed in a few per cent or more. In 25 cases, 1.3 to 2 times the area moved the energy by 0.02 eV on average (1%), and 0.19 at most. In 27 cases on nine crystalline faces, a slab half as thick again moved it by 0.01 eV on average (1%) and 0.08 at most, but on rutile TiO₂(110) the thickness moved it by up to 0.3 eV (12%).", "notes": ["The energies count from a single molecule, but its vapour can be largely dimers or larger clusters, from which it would bind less strongly.", "The energies here count from a higher, metastable form."], "adsorption_energy_eV": {"r²SCAN+rVV10": -2.74, "rev-vdW-DF2": -2.21, "RPBE-D3": -2.04, "HSE06-D3": -2.82, "ωB97M-V": -2.74}, "agreement": "The 5 functionals agree on the sign. They span 0.78 eV, or 28% of r²SCAN+rVV10's value.", "lower_product_from_another_start": {"about": "So in r²SCAN+rVV10 the whole adsorbate is at best metastable. The barrier to this wasn't calculated and may be high, and other products may lie lower.", "binding": "It is split into C4H10Al (bonded to the surface's Hf and O) and C2H5 (bonded to the surface's Hf). Within the adsorbate 1 Al–C bond opened. Within the slab 1 Hf–O bond opened and 1 Hf–O bond formed.", "energy_from_the_same_zero_eV": {"r²SCAN+rVV10": -3.77, "rev-vdW-DF2": -3.05, "RPBE-D3": -2.81, "HSE06-D3": -3.96, "ωB97M-V": -3.87}}, "log10_of_the_desorption_rate_per_s": {"about": "Only an estimate, which takes the binding energy for the barrier. Its prefactor of 1e16 per second is assumed, and could be off by two or three powers of ten. Each 0.1 eV of error in the energy is about another, and r²SCAN+rVV10 mostly binds too strongly, so the true rate is probably higher, and may lie outside the range. A reaction may come first.", "150 °C": {"r²SCAN+rVV10": -17, "range_over_the_functionals": [-18, -8]}, "300 °C": {"r²SCAN+rVV10": -8, "range_over_the_functionals": [-9, -2]}}, "in_r²SCAN+rVV10": {"geometry": {"about": "A bond here is a distance within 0.4 Å of the sum of two covalent radii, or 0.3 Å with H.", "binding": "Its Al is bonded to 1 O of the surface; 1 of its C is bonded to 1 Hf of the surface; 1 of its H is bonded to 1 Hf of the surface.", "bonds_to_the_surface": {"adsorbate Al (which had bonds to 3 C) to surface O (which had bonds to 2 Hf)": {"ang": [1.79], "bond_index_ICOBI": [0.56]}, "adsorbate C (which had bonds to 1 C, 2 H and 1 Al) to surface Hf (which had bonds to 5 O)": {"ang": [2.48], "bond_index_ICOBI": [0.4]}, "adsorbate H (which had bonds to 1 C) to surface Hf (which had bonds to 5 O)": {"ang": [2.32], "bond_index_ICOBI": [0.05]}}, "height_of_its_lowest_C_over_the_outermost_O_ang": 1.7, "its_most_changed_bonds_free_and_adsorbed_ang": {"Al–C": [[1.963, 2.109], [1.963, 1.984], [1.963, 1.974]], "C–H": [[1.092, 1.116], [1.099, 1.108], [1.092, 1.099], [1.093, 1.098]]}, "angles_free_and_adsorbed_deg": {"at its bonded Al": [[119.9, 120.0, 120.1], [110.0, 114.2, 117.9]]}, "largest_move_in_the_slab_but_for_H_ang": {"O": 0.22}, "shortest_distance_to_its_periodic_images_ang": 3.74}, "parts_of_the_energy_eV": {"straining_the_slab": 0.64, "straining_the_adsorbate": 1.08, "between_its_periodic_images_without_the_slab": -0.03, "joining_the_two_in_those_shapes": -4.43}, "rVV10's_term_within_the_whole_eV": -0.68, "bader_charges_e": {"net_on_the_adsorbate's_atoms": 0.17, "at_its_closest_bonds_before_and_after": {"adsorbate Al (which had bonds to 3 C)": [2.32, 2.42], "surface O (which had bonds to 2 Hf)": [-1.3, -1.5], "adsorbate C (which had bonds to 1 C, 2 H and 1 Al)": [-0.7, -0.73], "adsorbate H (which had bonds to 1 C)": [-0.03, -0.02]}}, "dipole_of_the_free_adsorbate_debye": 0.01, "shift_of_the_vacuum_level_on_adsorption_eV": -0.44, "other_relaxed_structures": [{"binding": "Its Al is bonded to 1 O of the surface; 1 of its C is bonded to 1 Hf of the surface; 1 of its H is bonded to 1 Hf of the surface.", "closest_bonds": ["adsorbate Al (which had bonds to 3 C) to surface O (which had bonds to 2 Hf), 1.79 Å", "adsorbate C (which had bonds to 1 C, 2 H and 1 Al) to surface Hf (which had bonds to 5 O), 2.47 Å"], "energy_from_the_same_zero_eV": -2.68}, {"binding": "Its Al is bonded to 1 Hf and 1 O of the surface; 1 of its C is bonded to 1 Hf of the surface; 1 of its H is bonded to 1 Hf of the surface.", "closest_bonds": ["adsorbate Al (which had bonds to 3 C) to surface Hf (which had bonds to 5 O), 2.85 Å", "adsorbate Al (which had bonds to 3 C) to surface O (which had bonds to 2 Hf), 1.81 Å"], "energy_from_the_same_zero_eV": -2.52}], "structure": {"about": "In Å, from the slab's nearest atom, with z along the outward normal.", "cell_ang": [[10.179, 0.0, 0.0], [0.0, 10.368, 0.0], [0.0, 0.0, 31.0]], "adsorbate": ["Al 0.25 -0.29 1.75", "C 1.00 2.43 1.91", "C 1.61 1.07 2.25", "H 1.74 3.25 1.88", "H 0.47 2.40 0.93", "H 0.21 2.73 2.61", "H 1.87 1.05 3.31", "H 2.56 0.95 1.71", "C -2.71 -0.40 2.07", "C -1.40 -0.22 2.83", "H -2.77 -1.41 1.64", "H -3.61 -0.27 2.68", "H -2.80 0.33 1.26", "H -1.41 0.76 3.33", "H -1.35 -0.95 3.65", "C 1.98 -2.53 2.60", "C 0.89 -2.29 1.54", "H 2.97 -2.34 2.18", "H 1.85 -1.86 3.45", "H 1.96 -3.56 2.98", "H -0.10 -2.51 1.97", "H 0.96 -3.14 0.83"], "nearest_atoms_of_the_slab": ["O 0.00 0.00 0.00", "Hf 1.38 -1.51 -0.77", "O -2.19 -2.68 -0.31", "Hf 1.35 3.76 -0.86", "O 3.03 -2.64 -0.39", "O 0.11 -5.32 0.01", "O -5.03 -0.16 -0.01", "O 2.96 2.56 -0.35", "Hf -3.75 -1.40 -0.88", "O -2.28 2.54 -0.28", "O 0.58 -2.95 -1.97", "Hf -1.12 1.23 -1.19", "Hf -1.03 -4.07 -1.13", "O 0.51 2.27 -2.02", "O -2.55 -0.09 -1.68", "Hf 4.04 1.11 -1.15", "O 2.50 -0.10 -1.58", "O 2.57 -5.29 -1.65", "Hf 4.11 -4.09 -1.19"]}}, "orbital_levels_from_the_vacuum_eV": {"about": "A thin slab's edges differ from a thick crystal's, and may be those of either face. An empty level within 1.2 eV of the vacuum is left out.", "r²SCAN+rVV10": {"clean_slab_over_the_whole_zone": {"highest_filled": -7.39, "lowest_empty": -3.16}, "free_adsorbate": {"highest_filled": -5.91}, "with_the_adsorbate_on_the_mesh": {"highest_filled": -5.84, "lowest_empty": -2.7, "shares_of_those_on_the_adsorbate": [0.96, 0.0]}}, "HSE06": {"clean_slab_over_the_whole_zone": {"highest_filled": -8.09, "lowest_empty": -2.76}, "free_adsorbate": {"highest_filled": -6.54}, "with_the_adsorbate_on_the_mesh": {"highest_filled": -6.41, "lowest_empty": -2.35, "shares_of_those_on_the_adsorbate": [0.96, 0.0]}}}, "runs_below": "They are those on the slab with its adsorbate, and any that ran out of memory. The references' had like inputs, and are left out with their warnings. The first steps were stopped after six on purpose, which the DFT code can call a failure.", "run_times": ["relaxations with a learned potential, and not DFT (118 atoms): 33 s on one shared H100.", "search for poses with the learned potential PET-MAD-S 1.6.0 and D3 (118 atoms): 1,337 s on 16 vCPUs (Intel Xeon).", "r²SCAN+rVV10 first steps from several poses in the DFT code, 4 runs (118 atoms): 339 to 1,723 s each on 8 vCPUs (Intel Xeon).", "r²SCAN+rVV10 relaxation, 6 runs (118 atoms): 142 to 965 s each on 8 vCPUs (AMD EPYC, Intel Xeon).", "r²SCAN+rVV10 single point, 4 runs (118 atoms): 179 to 980 s each on 8 vCPUs (AMD EPYC, Intel Xeon).", "rev-vdW-DF2 and RPBE single points, 2 runs (118 atoms): 56 to 64 s each on 8 vCPUs (AMD EPYC).", "HSE06 single point, 2 runs (118 atoms): 933 to 1,703 s each on 8 vCPUs (Intel Xeon).", "ωB97M-V single point (118 atoms): 3,607 s on 8 vCPUs (Intel Xeon).", "run in the DFT code that needed more memory: 1,108 s on 8 vCPUs (AMD EPYC).", "ωB97M-V single point (118 atoms): 2,041 s on 16 vCPUs (Intel Xeon)."]}